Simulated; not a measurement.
{"formula": "EuSe", "space_group": "Fm-3m", "property": "the optical frequencies, with the atoms that move in each", "method": {"name": "lattice dynamics at Γ, starting from the crystal as relaxed in RPBE", "program": "our DFT code", "run_in": "RPBE", "as_run": ["Our DFT code calculated the vibrations at Γ by perturbation theory in RPBE, for the relaxed crystal, in its magnetic order."], "in_general": "The harmonic frequencies at the zone centre of the primitive cell are calculated in the ground state's own method and magnetic order, for a metal or an insulator. They leave out the longitudinal shift, anharmonicity and the rest of the zone, so they can't show that a crystal is stable. Against 15 or more crystals' measurements, r²SCAN's and HSE06's highest frequency was typically 2 or 3% off, more if soft. Our DFT code gives the force constants, or VASP the forces on displaced atoms, from which our own scripts take them. The scripts impose the crystal's symmetry and the acoustic sum rule, and find the modes.", "caveats": ["The ground state's runs didn't search the filling of the open d or f shell, so a state of lower energy, perhaps with a gap, may have been missed."]}, "notes": ["Our DFT code calculated the vibrations at Γ by perturbation theory in RPBE, for the relaxed crystal, in its magnetic order."], "values": {"lowest_optical_vibration_at_Γ_in_cm⁻¹": 119, "highest_vibration_at_Γ_without_the_longitudinal_shift_in_cm⁻¹": 119}, "structure": {"cell": {"a": 6.215}, "sites": [["Eu", "4a", 0, 0, 0], ["Se", "4b", 0.5, 0.5, 0.5]], "relaxed_in": "RPBE", "starting_structure": "a measured one from the Crystallography Open Database"}, "notes_on_the_results": {"notes": ["Optical vibrations at Γ in cm⁻¹: 119 (×3). Its kinetic energy is 66% Se and 34% Eu.", "Each element's frequency in cm⁻¹, if one of its atoms moved in every primitive cell, all in step, with the other atoms held, as a root mean square over sites and directions: Eu 70 and Se 97. The root mean square of all the frequencies at Γ, with the three acoustic ones as zero, is 84 cm⁻¹."]}, "run_times": {"this_calculation": ["Our DFT code, RPBE DFPT Γ-point phonons with their ground state (2 atoms, 15×15×15 k-mesh, spin-polarised): 22 s on 16 vCPUs (Intel Xeon)."]}}